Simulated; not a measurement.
{"molecule": "WBr2", "what": "The cross section and rate for the ionisation of tungsten dibromide by electrons, with its polarisability, in the gas", "formula": "Br2W", "about": "Each species is calculated as one molecule in vacuum, in its lowest form found. Molecules are chosen to fill series, and some have never been made.", "series": ["The ions of MBr2, in the gas", "The ions of WX2, in the gas", "The ions of WOₙBr2, in the gas", "The ions of WClₙBr2, in the gas", "The ions of WCl₂₋ₙBrₙ, in the gas", "The ions of WBrₙ, in the gas"], "method": {"structure": "The lowest form found of the neutral, a quintet, from starts that the learned potential OrbMol-v2 proposed. It was relaxed in ωB97X-D3(BJ), in PySCF.", "cross_section": "The binary-encounter-Bethe (BEB) model of Kim and Rudd (Phys. Rev. A 50, 3954), a formula with no fitted constant, on the binding and kinetic energies of Hartree–Fock orbitals from PySCF 2.15.1. Those are in def2-TZVP. The level with the largest share (89%) of the orbital that ωB97X-D3(BJ)'s ion lacks is moved to ωB97M-V's vertical ionisation energy, as is any that lies above that, and the others keep Hartree–Fock's energies, which are often too deep. The rates depend strongly on those levels, so they're rougher than the peak. It's the total over all the ions that a collision gives, but leaves out excitation followed by autoionisation. Orbitals of like energies are listed together. Atoms beyond Ne have that basis uncontracted, and SBKJC core potentials, after Huo and Kim (Chem. Phys. Lett. 319, 576). Ionisation from those cores is left out.", "on_G₀W₀'s_levels": "The same sum, on ωB97X-D3(BJ)'s orbitals in that basis, with their binding energies from PySCF's G₀W₀ (density-fitted, by analytic continuation), and with no level moved. Each estimates a band of the photoelectron spectrum, without spin–orbit coupling, though beyond about 20 eV a real band often breaks up into satellites. Levels that DFT puts deeper than 40 eV only keep DFT's energies, and are marked so. A level's make-up is Löwdin's, in the free atoms' orbitals. Each spin has levels of its own, which only roughly stand for the ion's multiplets.", "dipole_and_polarisability": "ωB97M-V without its VV10 term, in PySCF, with all electrons in x2c-TZVPPall and diffuse functions. The polarisability is the electronic part alone, from the dipole in small static fields."}, "checks_against_measurements": ["On 1 measured peak cross section of a transition metal's compound, BEB on Hartree–Fock's levels is off by 0.30 Å² (2.0%), but that is too few to judge. BEB on G₀W₀'s levels is off by 9.7%.", "The rates, and the cross sections away from the peak, aren't checked.", "On 23 measured first photoelectron bands of transition metals' compounds (mostly closed shells), G₀W₀ is off by a mean of 0.25 eV (2.6%) and at most 0.7 eV, which passes the limit of 5% that was set beforehand. Their deeper levels aren't checked.", "On 16 measured polarisabilities (of hydrides, halides, three metallocenes and OsO4), ωB97M-V is off by a mean of 0.31 Å³ (3.6%), which passes the limit of 6% that was set beforehand, as do its trends. It had no case like this one, so this counts as unchecked."], "vertical_ionisation_energy_eV": {"ωB97M-V": 8.17, "PBE0-D3(BJ)": 8.08, "r²SCAN-D4": 7.95, "B2GP-PLYP-D3(BJ)": 7.95, "CCSD(T)": 8.01}, "Hartree–Fock_orbitals_[binding_eV,kinetic_eV,electrons]": [[9.3, 35.9, 1, "moved to the ionisation energy"], [10.2, 25.9, 1], [10.9, 35.0, 2], [11.6, 17.6, 4], [11.8, 17.3, 1], [12.4, 27.6, 2], [12.5, 21.7, 2], [13.5, 29.0, 1], [13.7, 19.9, 1], [14.3, 23.3, 1], [27.8, 14.0, 4], [50.3, 51.3, 1], [51.8, 50.5, 2], [57.0, 49.0, 3], [92.4, 37.0, 1], [96.3, 36.0, 1]], "BEB_cross_section_Å²": {"10 eV": 0.186, "12 eV": 0.729, "15 eV": 2.98, "20 eV": 6.42, "30 eV": 10.2, "50 eV": 12.7, "70 eV": 12.9, "100 eV": 12.1, "200 eV": 9.23, "500 eV": 5.25, "1000 eV": 3.14}, "its_peak": {"eV": 63, "Å²": 13.0}, "BEB_rate_coefficient_for_Maxwellian_electrons_m³_per_s": {"kT = 2 eV": {"value": 5e-16, "with_the_methods'_highest_and_lowest_ionisation_energies": [5e-16, 5.3e-16]}, "kT = 3 eV": {"value": 3.8e-15, "with_the_methods'_highest_and_lowest_ionisation_energies": [3.8e-15, 3.9e-15]}, "kT = 5 eV": {"value": 2.3e-14, "with_the_methods'_highest_and_lowest_ionisation_energies": [2.3e-14, 2.3e-14]}, "kT = 10 eV": {"value": 1.1e-13, "with_the_methods'_highest_and_lowest_ionisation_energies": [1.1e-13, 1.1e-13]}}, "on_G₀W₀'s_levels": {"G₀W₀_levels_[binding_eV,kinetic_eV,electrons,make-up]": [[8.0, 40.0, 1, "59% W 5d, 40% Br 4p"], [9.2, 41.6, 2, "88% W 5d"], [9.3, 27.4, 1, "43% W 5d, 42% W 6s"], [11.1, 17.9, 2, "96% Br 4p"], [11.2, 18.0, 3, "93% Br 4p"], [11.4, 20.0, 2, "82% Br 4p"], [12.0, 22.9, 3, "74% Br 4p, 24% W 5d"], [13.0, 20.5, 1, "75% Br 4p"], [13.3, 22.2, 1, "69% Br 4p"], [23.8, 14.2, 4, "92% Br 4s"], [47.5, 50.8, 2, "100% W 5p", "DFT's"], [48.4, 49.8, 1, "98% W 5p", "DFT's"], [50.4, 49.6, 3, "99% W 5p", "DFT's"], [83.9, 37.4, 1, "99% W 5s", "DFT's"], [85.8, 37.0, 1, "99% W 5s", "DFT's"]], "BEB_cross_section_Å²": {"8 eV": 0.00229, "10 eV": 0.374, "12 eV": 1.39, "15 eV": 4.22, "20 eV": 7.97, "30 eV": 12.2, "50 eV": 14.7, "70 eV": 14.7, "100 eV": 13.7, "200 eV": 10.3, "500 eV": 5.81, "1000 eV": 3.46}, "its_peak": {"eV": 60, "Å²": 14.8}, "BEB_rate_coefficient_for_Maxwellian_electrons_m³_per_s": {"kT = 2 eV": 7.7e-16, "kT = 3 eV": 5.4e-15, "kT = 5 eV": 3e-14, "kT = 10 eV": 1.3e-13}, "agreement": "Its first level, at 7.97 eV, is 3% below ωB97M-V's vertical ionisation energy without its spin–orbit shift. Its peak is 14% above that on Hartree–Fock's levels, and its rate at kT = 3 eV is 42% above theirs."}, "in_ωB97M-V": {"dipole_moment_D": 1.52, "mean_polarisability_Å³": 13.3}, "atoms_in_ωB97X-D3(BJ)_Å": "W 0.000 0.000 0.000; Br 1.837 1.458 -0.540; Br -2.327 -0.336 -0.513", "run_times": ["ωB97X-D3(BJ) relaxations of a neutral species, with its vibrations, and its single points in four functionals and with spin–orbit coupling, and its ions at that structure, its Hartree–Fock orbitals and its dipole in small fields, in PySCF (3 atoms): 1,425 s on 4 vCPUs (AMD EPYC).", "ωB97X-D3(BJ) single points of a neutral and its cation, with the neutral's Hartree–Fock orbitals and G0W0 levels, in PySCF (3 atoms): 59 s on 4 vCPUs (Intel Xeon)."]}